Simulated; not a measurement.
{"formula": "LaBi3Mn8O20", "space_group": "Pm", "property": "refractive index and optical absorption", "method": {"name": "r²SCAN+U by independent particles, moved to HSE06's gap, without excitons, local fields, phonons or spin–orbit coupling", "program": "dft", "known_error": "We have no test on magnets, and in our tests on 54 other crystals with direct gaps over 1.2 eV, it missed the refractive index measured below the gap by 3% on average."}, "notes": ["In a magnet one shift for all transitions is crude, and those within an ion's own shell, which colour many such crystals, are missing. If p, d or f levels of Bi form a band edge, spin–orbit coupling mixes them, which can brighten a weak or forbidden transition, though not one that parity forbids, and can shrink the spread between polarisations. r²SCAN+U misplaces the f levels of La, so the transitions from or to them are unreliable.", "The onsets share the error of HSE06's gap. In our tests on 44 magnetic insulators of 3d metals, HSE06 missed the measured gap, mostly an edge of absorption, by 0.7 eV on average, and was usually too wide.", "The remaining notes are on the crystal's structure and ground state.", "In our tests on oxides, the gap in r²SCAN with a U missed measured ones by 0.5 eV on average, and was about as often too wide as too narrow.", "r²SCAN+U can choose the wrong magnetic order, or give one to a crystal that really has none."], "structure": {"cell": {"a": 7.589, "b": 5.768, "c": 8.6, "beta": 90.13}, "sites": [["La", "1a", -0.0027, 0, -0.0003], ["Bi", "1a", 0.1985, 0, 0.502], ["Bi", "1a", 0.5063, 0, 0.1677], ["Bi", "1a", 0.6927, 0, 0.6623], ["Mn", "1b", 0.2694, 0.5, 0.1812], ["Mn", "1b", 0.4495, 0.5, 0.4821], ["Mn", "1b", 0.7613, 0.5, 0.9817], ["Mn", "1b", 0.9474, 0.5, 0.6824], ["Mn", "2c", 0.3573, 0.2589, 0.8337], ["Mn", "2c", 0.8572, 0.2595, 0.3335], ["O", "1a", 0.0095, 0, 0.2807], ["O", "1a", 0.2052, 0, 0.7756], ["O", "1a", 0.5122, 0, 0.8872], ["O", "1a", 0.7021, 0, 0.3877], ["O", "1b", 0.0042, 0.5, 0.2613], ["O", "1b", 0.2123, 0.5, 0.7641], ["O", "1b", 0.5057, 0.5, 0.9012], ["O", "1b", 0.7138, 0.5, 0.4037], ["O", "2c", 0.2549, 0.2525, 0.0347], ["O", "2c", 0.3588, 0.2838, 0.3325], ["O", "2c", 0.4671, 0.2526, 0.6314], ["O", "2c", 0.7487, 0.2503, 0.1308], ["O", "2c", 0.8535, 0.2851, 0.8315], ["O", "2c", 0.9692, 0.2536, 0.5332]], "relaxed_in": "r²SCAN+U (U = 1.7 eV on Mn)", "starting_structure": "a calculated one from the Materials Project"}, "values": {"refractive_index_at_long_wavelengths": 2.45, "electronic_permittivity": 6.01, "refractive_index_at_589_nm": 2.62, "refractive_index_at_589_nm_by_polarisation": {"at 3° from a": 2.51, "nearly perpendicular to the ab plane": 2.66, "along b": 2.69}, "birefringence_at_long_wavelengths": 0.157, "birefringence_at_589_nm": 0.185, "abbe_number": null, "onset_of_direct_absorption_at_1_per_μm_eV": 2.61, "onset_above_band_gap_eV": 0.07, "onset_of_direct_absorption_at_10_per_μm_eV": 3.21, "direct_absorption_at_589_nm_per_μm": 0, "efficiency_of_an_ideal_solar_cell_0.5_μm_thick_by_direct_absorption_percent": 10.1}, "ground_state": {"method": "r²SCAN+U", "program": "dft", "energy_above_hull_meV_per_atom": 0, "magnetic_order": "antiferromagnetic"}, "notes_on_the_results": {"notes": ["Every transition is moved up by 1.01 eV, which makes the least direct gap 2.58 eV, as in HSE06. The band gap in HSE06 is 2.54 eV, and without phonons nothing is absorbed between the two.", "The transition across r²SCAN+U's least direct gap is weak: its Kane energy 2|p|²/m is 0.04 eV, as a mean over polarisations. The first transition at that point whose mean Kane energy is 1 eV or more lies 2.08 eV higher.", "Some polarisation reaches 1 per μm at 2.58 eV, and at 2.73 eV all of them do, a spread of 0.15 eV. The first polarisation lies nearly perpendicular to the bc plane and the last at 29° from c, 65° apart.", "Up to 10 eV, the mean ε₂, smoothed by 0.1 eV, has peaks of 7.3 at 5.5 eV and 6.7 at 7.7 eV.", "The mean index rises by 0.2154 from 656 to 486 nm, for an Abbe number of 7.5, which doesn't count, since the crystal absorbs at or near those wavelengths.", "Sunlight (AM1.5G) offers 5.7 mA/cm² above the band gap of 2.54 eV, of which a film 500 nm thick on a mirror, with no reflection at its front, absorbs 4.9. With only the radiative loss of a perfect absorber with that gap, a film's efficiency would be 10.1%."]}, "run_times": {"this_property": ["HSE06 single point with band energies (64 atoms, 8 k-points, bands at 5 k-points, spin-polarised): 2.5 min on 32 vCPUs (AMD EPYC).", "r²SCAN+U single point with independent-particle optics (64 atoms, 64 k-points, 571 bands, k·p interpolation between the k-points, spin-polarised): 11 min on 16 vCPUs (AMD EPYC).", "r²SCAN+U single point with independent-particle optics (64 atoms, 64 k-points, 1 k-point for the optics, 190 empty bands, spin-polarised): 13 min on 16 vCPUs (AMD EPYC).", "Together these used 7.7 vCPU-hours."]}}